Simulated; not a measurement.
{"formula": "KNa4Cu3Cl12", "space_group": "Im-3", "property": "plasma frequency and Fermi velocity", "method": {"name": "r²SCAN", "program": "The DFT code and BoltzTraP2 26.3.1", "known_error": "In our tests on 28 metals, its plasma frequencies missed the measured ones by 13% in the median and were mostly too high, most of all in the magnets Fe and FeSn, at 1.7 and 2.6 times the measured."}, "notes": ["BoltzTraP2 interpolated the bands from 76 irreducible k-points. The sums over the Fermi surface are at 300 K, without spin–orbit coupling. The plasma frequency is Drude's, unscreened. All electrons are taken to have one mean free path λ, which isn't calculated. Correlations that make electrons heavier are left out.", "These are the figures of the magnetic order that is given, and can change much with that order.", "The remaining notes are on the crystal's structure and ground state.", "Without a U, r²SCAN can turn an insulating oxide or halide with moments into a metal.", "r²SCAN can give a metal moments that are too large, or that the real one lacks, and can choose the wrong order."], "caution": "The crystal's structure or ground state is in some doubt; see the notes after the results.", "structure": {"cell": {"a": 9.829}, "sites": [["K", "2a", 0, 0, 0], ["Na", "8c", 0.25, 0.25, 0.25], ["Cu", "6b", 0, 0.5, 0.5], ["Cl", "24g", 0, 0.1586, 0.3354]], "relaxed_in": "r²SCAN", "starting_structure": "a calculated one from the Alexandria database"}, "values": {"plasma_frequency_eV": 0.36, "rms_fermi_velocity_1e5_m_per_s": 0.32, "resistivity_times_mean_free_path_1e-16_ohm_m2": 137, "spin_polarisation_of_current_percent": 100}, "ground_state": {"method": "r²SCAN", "program": "dft", "energy_above_hull_meV_per_atom": 54, "magnetic_order": "ferromagnetic", "kind_of_order_is_decided_in_this_method": false}, "notes_on_the_results": {"notes": ["The mean plasma frequency is 0.36 eV for the majority spin and 0.00 eV for the minority spin, which add in squares. In these sums the two spins have 1.12 and 0.00 states per eV and atom. With one relaxation time, the current's spin polarisation is 100%, in favour of the majority spin.", "The remaining notes are on the crystal's structure and ground state.", "The magnetic order is undecided, since the lowest states are too close to rank with confidence.", "The ground state's Fermi level lies less than 0.1 eV above a gap of about 0.5 eV, with 2 electrons between them for every 20 atoms, and less than 0.1 eV below a gap of about 0.9 eV, with 1 hole between them for every 20 atoms."]}, "run_times": {"this_property": ["r²SCAN single point with band energies, 5 runs (20 atoms, 6×6×6 k-mesh, spin-polarised): from 19 s (bands at 35 k-points) to 2.5 min (bands at 320 k-points) on 16 vCPUs (Intel Xeon), summing to 6.0 min.", "BoltzTraP2, band interpolation and Boltzmann transport, 3 runs (20 atoms, 3 bands): from 2 s (18 irreducible k-points) to 2 s (76 irreducible k-points) on 4 vCPUs (AMD EPYC), summing to 6 s.", "Together these used 96 vCPU-minutes."]}}